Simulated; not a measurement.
{"formula": "KCu2Se2", "space_group": "I4/mmm", "property": "Bader charges", "method": {"name": "r²SCAN, with Bader's analysis of the density", "program": "our DFT code", "known_error": "In our tests on over 100 crystals, our DFT code's and VASP's mean charges of an element differed by 0.01 e in the median, and by about 0.3 e at most, in perchlorates, where our DFT code's match a calculation with all the electrons."}, "notes": ["A Bader charge is not an oxidation state: in a salt it's usually smaller, and in an alloy it also counts how the atoms share the space.", "Our own script averages the atoms' charges, and gives any maximum of the density on a bond between two like atoms of a non-metal or metalloid to those atoms.", "Electrons between the atoms, as in an electride, count as an atom's unless the density has a maximum there."], "structure": {"cell": {"a": 3.916, "c": 13.97}, "sites": [["K", "2a", 0, 0, 0], ["Cu", "4d", 0, 0.5, 0.25], ["Se", "4e", 0, 0, 0.3555]], "relaxed_in": "r²SCAN", "starting_structure": "a measured one from the Crystallography Open Database"}, "values": {"mean_charges_e": {"K": 0.81, "Cu": 0.43, "Se": -0.84}, "mean_basin_volumes_Å3": {"K": 20.9, "Cu": 13.3, "Se": 29.8}}, "ground_state": {"method": "r²SCAN", "program": "our DFT code", "energy_above_hull_meV_per_atom": 0, "magnetic_order": "none"}, "notes_on_the_results": {"notes": ["The remaining notes are on the crystal's structure and ground state.", "The crystal's relaxation began in space group Fmmm with 5 atoms in the primitive cell, and ended within 0.03 Å of the higher symmetry of space group I4/mmm."]}, "run_times": {"this_property": ["Our DFT code, r²SCAN single point with Bader charges (5 atoms, 800 k-points): 11 s on 4 vCPUs (AMD EPYC)."]}}